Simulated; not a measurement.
{"formula": "Sc3VO6", "space_group": "R-3", "property": "electric field gradients and quadrupole couplings", "method": {"name": "r²SCAN+U (U = 1 eV on V)", "program": "dft", "known_error": "In our tests on 74 crystals, none a known magnet or with a U, 83 quadrupole couplings lay typically 10% from the measured ones, but small ones can be far off, and in four salts with nearly degenerate d orbitals Fe's Mössbauer splittings were mostly 1.6 to 3 times too large."}, "notes": ["The gradients are for atoms at rest. Vzz is the tensor's principal value of largest size. A coupling is the size of eQVzz/h, for the isotope's tabulated quadrupole moment Q (Stone, IAEA, INDC(NDS)-0833, 2021). A site's number counts its element's sites in the structure's order.", "The gradients are those of the magnetic state, whose order, uneven filling of the orbitals or slight distortion can give a site a gradient or an asymmetry that the structure's symmetry forbids. Where it makes a site's atoms differ, the largest is given. An NQR line leaves out the hyperfine field of that order, which would split it.", "The remaining notes are on the crystal's structure and ground state.", "In our tests on oxides, the gap in r²SCAN with a U missed measured ones by 0.5 eV on average, and was about as often too wide as too narrow.", "r²SCAN+U can choose the wrong magnetic order, or give one to a crystal that really has none."], "caution": "Some of these results are doubtful; see the notes after them.", "values": {"sites": {"Sc": {"Vzz_1e21_V_per_m2": -3.19, "asymmetry": 0.66, "isotope": "45Sc", "quadrupole_coupling_size_MHz": 17.0, "highest_NQR_line_MHz": 3.47}, "V1": {"Vzz_1e21_V_per_m2": 7.59, "asymmetry": 0.0, "Vzz_axis": "along c", "isotope": "51V", "quadrupole_coupling_size_MHz": 9.55, "highest_NQR_line_MHz": 2.05}, "V2": {"Vzz_1e21_V_per_m2": 9.41, "asymmetry": 0.0, "Vzz_axis": "along c", "isotope": "51V", "quadrupole_coupling_size_MHz": 11.8, "highest_NQR_line_MHz": 2.53}, "O1": {"Vzz_1e21_V_per_m2": -1.51, "asymmetry": 0.98, "isotope": "17O", "quadrupole_coupling_size_MHz": 0.934, "highest_NQR_line_MHz": 0.248}, "O2": {"Vzz_1e21_V_per_m2": 1.0, "asymmetry": 0.91, "isotope": "17O", "quadrupole_coupling_size_MHz": 0.62, "highest_NQR_line_MHz": 0.166}}}, "structure": {"cell": {"a": 8.817, "c": 10.244}, "sites": [["Sc", "18f", 0.0427, 0.2678, 0.2046], ["V", "3a", 0, 0, 0], ["V", "3b", 0, 0, 0.5], ["O", "18f", 0.0243, 0.2101, 0.4002], ["O", "18f", 0.027, 0.1873, 0.8768]], "relaxed_in": "r²SCAN+U (U = 1 eV on V)", "starting_structure": "a calculated one from the Alexandria database"}, "ground_state": {"method": "r²SCAN+U", "program": "dft", "energy_above_hull_meV_per_atom": 3, "magnetic_order": "ferromagnetic", "kind_of_order_is_decided_in_this_method": false}, "notes_on_the_results": {"notes": ["By Löwdin's projections, V1's d orbitals hold 3.31 electrons, and dxy + dx²−y² − (dxz + dyz)/2 − dz² is +0.67, with z along the axis of Vzz; V2's d orbitals hold 3.24 electrons, and dxy + dx²−y² − (dxz + dyz)/2 − dz² is +0.48, with z along the axis of Vzz. These counts move charge from anions to cations, so they compare only between sites with like neighbours, and to about 0.03 electron. A positive imbalance makes Vzz more positive, but uneven p orbitals, which aren't counted, often outweigh it.", "Where the asymmetry is near 1, Vzz's sign and axis say little.", "The remaining notes are on the crystal's structure and ground state.", "The magnetic order is undecided, since the lowest states are too close to rank with confidence.", "The gap depends on the order: in r²SCAN+U and on the same k-points, another state, with opposed spins and no net moment, has a gap that is 0.17 eV wider.", "The electrons with a U may settle in several states, and this is the lowest that a search found in this cell."]}, "run_times": {"this_property": ["r²SCAN+U single point with electric field gradients (20 atoms, 6×6×6 k-mesh, spin-polarised): 40 s on 16 vCPUs (Intel Xeon).", "r²SCAN+U single point (20 atoms, 6×6×6 k-mesh, spin-polarised): 15 s on 16 vCPUs (AMD EPYC).", "Together these used 15 vCPU-minutes."]}}